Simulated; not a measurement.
{"series": "Scattering at the faces of Cu (fcc), with about 4 Cl atoms on each nm², laid at random and annealed", "what_changes": "the face", "about": "These values are gathered from the members' own records, and the series may have further members that aren't given here. A pair of members is compared in the methods that have both. The methods disagree on it if two put it in opposite orders, each by more than any stated margin, and it's otherwise too close to tell if one is within that margin. Signs are counted likewise. A percentage is null where the mean size is within the margin. Agreement between methods doesn't show that they're right.", "quantities": [{"quantity": "drift_lost", "methods_and_checks": ["Plane-wave PAW DFT in the DFT code gave the probabilities with which the face reflects each Bloch state at the Fermi level of a half-infinite crystal into each other one. Boltzmann's equation then gave what that costs a current along the face, with the crystal's own band velocities and one mean free path for all states. Nothing is fitted. Structures were relaxed in r²SCAN (with rVV10 under a sheet), in cells about 1 nm wide, but for steps and ordered layers. A learned potential first relaxed any defects and roughness, and annealed or melted any cover that was laid at random, which may have ordered. All methods share those structures. Faces and their endings were chosen by their geometry, and not by their energies. drift_lost is 0 for a face that keeps every electron's velocity along it, and 1 for a diffuse one, and it passes 1 where electrons are turned back. One minus it is the specularity that gives a thick film the same resistivity under Fuchs' boundary condition on this crystal's own Fermi surface. That isn't the one that the free-electron formula would fit, nor the share that keeps its wavevector. The added resistivity times the thickness is for one such face on a film that is much thicker than the mean free path, and doesn't depend on that path. Both are means over the current's directions in the face, unless one is named. A point defect's cross-section is the rise in drift_lost over the flat bare face's, times the area for each defect. The atoms are frozen. Left out are roughness on scales beyond the cell, any conduction by surface states or by a covering layer itself, collisions while an electron lingers at the face, and a thin film's own quantised bands. This method missed its lab check. The main method differed from 14 measured rises in resistivity of thin single-crystal films, of 6 elemental metals, by a factor of 1.8 on average (all too low), with a guessed roughness or cover and the other face diffuse. In the one magnet it was over fourfold too low. It differed from 12 measured effects of covering or roughening a face by a factor of 2.0 on average, and on differences between one metal's covers did hardly better than predicting none. Nearly all of those measurements are from one laboratory. No compound has a firm check. Earlier calculations of scattering at faces missed too. For adsorbates in eight small cells, a cutoff of 570 eV, a thicker slab and a denser self-consistent mesh each moved drift_lost by at most 1.5%, four times the summed k-points by at most 3% (but one bare face's by 7%), and a deeper and finer relaxation by at most 6%. Cells 1.5 times as wide moved it by at most 3% for four rough faces and by +13% for an oxidised one, and raised four lone adsorbates' cross-sections by 0 to 23%. A smearing of 0.2 eV can itself change a face's reflections. Quantum wave packets, in tight-binding models fitted to DFT, were run on wide unrelaxed films 4 to 10 nm thick, with a lifetime of 15 fs. Their rise over the bulk's resistivity was the following multiple of this model's for the same finite film: 1.07 to 1.4 for rough Cu(111) and Cu(100), 1.4 to 1.6 for rough Rh(111), 1.6 to 2.4 for rough Mo(100), 0.8 to 0.9 for flat Cu(111), 1.2 to 1.3 for flat Rh(111), and 1.6 to 1.9 for flat Mo(100). On flat Cu(100) they gave a rise of 2 to 4%, where this model gives under 0.5%."], "members": [{"member": "Cu(111)", "r²SCAN": 0.584, "PBEsol": 0.596, "LAK": 0.584}, {"member": "Cu(100)", "note": "The two samples have the same energy within 5 meV, and are probably one ordered structure, so their mean isn't one over disorder.", "r²SCAN": 0.538, "PBEsol": 0.54, "LAK": 0.543}, {"member": "Cu(110)", "r²SCAN": 0.345, "PBEsol": 0.349, "LAK": 0.347}], "agreement": {"margin": 0.02, "all methods": {"on_each_member's_sign": {"agree": 3, "disagree": 0}, "on_each_pair's_order": {"agree": 3, "disagree": 0}}, "PBEsol against r²SCAN": {"on_each_member's_sign": {"agree": 3, "disagree": 0}, "on_each_pair's_order": {"agree": 3, "disagree": 0}, "mean_difference": 0.006, "mean_absolute_difference_as_percent_of_the_mean_size": 1.2, "mean_absolute_difference_in_changes_between_members_as_percent_of_their_mean_size": 4.2}, "LAK against r²SCAN": {"on_each_member's_sign": {"agree": 3, "disagree": 0}, "on_each_pair's_order": {"agree": 3, "disagree": 0}, "mean_difference": 0.00233, "mean_absolute_difference_as_percent_of_the_mean_size": 0.5, "mean_absolute_difference_in_changes_between_members_as_percent_of_their_mean_size": 2.1}}}, {"quantity": "one face's added resistivity times the film's thickness, in µΩ cm nm", "methods_and_checks": ["Plane-wave PAW DFT in the DFT code gave the probabilities with which the face reflects each Bloch state at the Fermi level of a half-infinite crystal into each other one. Boltzmann's equation then gave what that costs a current along the face, with the crystal's own band velocities and one mean free path for all states. Nothing is fitted. Structures were relaxed in r²SCAN (with rVV10 under a sheet), in cells about 1 nm wide, but for steps and ordered layers. A learned potential first relaxed any defects and roughness, and annealed or melted any cover that was laid at random, which may have ordered. All methods share those structures. Faces and their endings were chosen by their geometry, and not by their energies. drift_lost is 0 for a face that keeps every electron's velocity along it, and 1 for a diffuse one, and it passes 1 where electrons are turned back. One minus it is the specularity that gives a thick film the same resistivity under Fuchs' boundary condition on this crystal's own Fermi surface. That isn't the one that the free-electron formula would fit, nor the share that keeps its wavevector. The added resistivity times the thickness is for one such face on a film that is much thicker than the mean free path, and doesn't depend on that path. Both are means over the current's directions in the face, unless one is named. A point defect's cross-section is the rise in drift_lost over the flat bare face's, times the area for each defect. The atoms are frozen. Left out are roughness on scales beyond the cell, any conduction by surface states or by a covering layer itself, collisions while an electron lingers at the face, and a thin film's own quantised bands. This method missed its lab check. The main method differed from 14 measured rises in resistivity of thin single-crystal films, of 6 elemental metals, by a factor of 1.8 on average (all too low), with a guessed roughness or cover and the other face diffuse. In the one magnet it was over fourfold too low. It differed from 12 measured effects of covering or roughening a face by a factor of 2.0 on average, and on differences between one metal's covers did hardly better than predicting none. Nearly all of those measurements are from one laboratory. No compound has a firm check. Earlier calculations of scattering at faces missed too. For adsorbates in eight small cells, a cutoff of 570 eV, a thicker slab and a denser self-consistent mesh each moved drift_lost by at most 1.5%, four times the summed k-points by at most 3% (but one bare face's by 7%), and a deeper and finer relaxation by at most 6%. Cells 1.5 times as wide moved it by at most 3% for four rough faces and by +13% for an oxidised one, and raised four lone adsorbates' cross-sections by 0 to 23%. A smearing of 0.2 eV can itself change a face's reflections. Quantum wave packets, in tight-binding models fitted to DFT, were run on wide unrelaxed films 4 to 10 nm thick, with a lifetime of 15 fs. Their rise over the bulk's resistivity was the following multiple of this model's for the same finite film: 1.07 to 1.4 for rough Cu(111) and Cu(100), 1.4 to 1.6 for rough Rh(111), 1.6 to 2.4 for rough Mo(100), 0.8 to 0.9 for flat Cu(111), 1.2 to 1.3 for flat Rh(111), and 1.6 to 1.9 for flat Mo(100). On flat Cu(100) they gave a rise of 2 to 4%, where this model gives under 0.5%."], "members": [{"member": "Cu(111)", "r²SCAN": 6.81, "PBEsol": 6.89, "LAK": 6.86}, {"member": "Cu(100)", "note": "The two samples have the same energy within 5 meV, and are probably one ordered structure, so their mean isn't one over disorder.", "r²SCAN": 6.14, "PBEsol": 6.19, "LAK": 6.19}, {"member": "Cu(110)", "r²SCAN": 4.54, "PBEsol": 4.57, "LAK": 4.57}], "agreement": {"margin": 0.3, "all methods": {"on_each_member's_sign": {"agree": 3, "disagree": 0}, "on_each_pair's_order": {"agree": 3, "disagree": 0}}, "PBEsol against r²SCAN": {"on_each_member's_sign": {"agree": 3, "disagree": 0}, "on_each_pair's_order": {"agree": 3, "disagree": 0}, "mean_difference": 0.0533, "mean_absolute_difference_as_percent_of_the_mean_size": 0.9, "mean_absolute_difference_in_changes_between_members_as_percent_of_their_mean_size": 2.2}, "LAK against r²SCAN": {"on_each_member's_sign": {"agree": 3, "disagree": 0}, "on_each_pair's_order": {"agree": 3, "disagree": 0}, "mean_difference": 0.0433, "mean_absolute_difference_as_percent_of_the_mean_size": 0.7, "mean_absolute_difference_in_changes_between_members_as_percent_of_their_mean_size": 0.9}}}]}